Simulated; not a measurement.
{"defect": "Cl in place of O", "place": "1.5 Å from the electrode's outer plane at interface 1", "stack": "orthorhombic Hf₀.₅Zr₀.₅O₂ between W(001) electrodes with 6.0 more O per nm²", "series": ["Cl in place of O, in a stack of orthorhombic Hf₀.₅Zr₀.₅O₂ between W(001) electrodes with 6.0 more O per nm², by its depth", "Impurities in place of O at interface 1, in a stack of orthorhombic Hf₀.₅Zr₀.₅O₂ between W(001) electrodes with 6.0 more O per nm², by the element", "Cl in place of O at the interface, for orthorhombic Hf₀.₅Zr₀.₅O₂ between electrodes, by the electrode"], "model": "The clean cell has 274 atoms and an area of 133 Å², with sides of 11.4 and 11.7 Å. It repeats the electrode and the oxide with no vacuum, so it's a shorted capacitor with two interfaces, whose outer planes of metal are 18.6 Å apart. The electrode is 6 atomic planes of bcc W(001). It's strained by +3.0% and −1.2% in the plane, to fit the oxide, which has r²SCAN's lattice. The oxide has 8 O atoms beyond its formula for each interface. Its interior is polarised across the layers, from interface 2 towards interface 1, and its planes of Hf and Zr alternate. From interface 1 to 2, its planes of 10 cations have 18, 20, 20, 20, 20, 20 and 18 O atoms before, between and after them. The learned potential PET-MAD annealed its faces from 2200 K, with springs that kept the electrode whole and the layers from mixing. r²SCAN took the lowest of 3 such stacks, tried 14 local disturbances on it (none of the last round lowered it by over 0.06 eV), and relaxed its atoms and period. It is one model, and a real interface has many structures. ", "method": "Plane-wave PAW DFT, with waves that fade out about a cutoff of 510 eV and end at 561, a shifted 2×2×1 k-mesh and 0.2 eV of Gaussian smearing, extrapolated to none. The meta-GGA r²SCAN relaxed all the atoms. The screened hybrid HSE06, the meta-GGA LAK and the GGA PBEsol are single points on its structures. Each functional's last run had a search for lower electronic states, and a free spin unless a note says otherwise. A hybrid gives the oxide the widest gap of these, and is the least suited to the metal. The learned potential PET-MAD relaxed 14 starts at this site. r²SCAN relaxed 3 of the resulting forms. Before r²SCAN's lowest form was chosen, another learned potential relaxed 64 distortions of the best so far, and r²SCAN relaxed 1 of the new forms that it gave. The lattice is the clean stack's. Every formation energy includes r²SCAN's step to a 4×4×1 mesh, which is −0.00 eV. The oxide's band edges are its bulk's in the same functional, lined up by the potential at its inner atoms. The cell is neutral, so any charge on the defect comes from the electrodes, whose Fermi level sets it. Every value is for this cell's 7.5 × 10¹³ defects per cm², with no correction to a lone defect. Inside the oxide that density favours smaller charges, lowers a positive defect's levels and raises a negative one's. No value has vibrations or temperature.", "known_errors": "Against 10 measured barriers for electrons, in stacks with stoichiometric interfaces, HSE06 was 1.34 eV off on average (42% of their size), mostly too low. That failed our check, as it did no better between like cases than predicting no change. Against 8 measured barriers for electrons, in stacks with oxidised interfaces, HSE06 was 0.80 eV off on average (25% of their size), mostly too low. That failed our check, as it did no better between like cases than predicting no change. A defect's shift of the barrier had the measured sign in 9 of 9 cases in HSE06, as a median over sites, though 7 of those medians were under 0.1 eV. No formation energy or size of a shift was checked. Where this model's barriers differ from a real gate's, a defect inside the oxide can take another charge there, and its energy differs by about its charge times that. In r²SCAN, doubling the cell's area (at one k-point) lowered the formation energies of charged defects inside the oxide by 0.07 to 0.21 eV in HfO₂ (four cases, averaging 3.5% of their mean size) and by 0.4 to 0.5 eV in SiO₂ (three, 23%). It moved two in amorphous Al₂O₃ by −0.1 and +0.7 eV, the second of which had rebuilt the small cell's glass, and two at an interface by up to 0.06 eV. A harder search, from other random starts, agreed within 0.02 eV in 22 of 23 sampled cases, and lowered one O vacancy in a glass by 1.4 eV (23%). Both used only PET-MAD. Further starts from another learned potential lowered 5 of 50 cases by over 0.1 eV, by a median of 0.4 eV (19%) and up to 4.8, and the method says whether this case had those. No search annealed, so a lower form can still be missed, above all in a glass.", "notes": ["In LAK the spins of far atoms differ from the clean stack's, which adds noise to that energy."], "conventions": "A formation energy exchanges atoms with Cl₂ molecules and O₂ molecules. Edges and peaks count from the Fermi level, and the near atoms' places from the defect, with z rising through the oxide from interface 1 to 2. The barrier runs from the Fermi level to the oxide's conduction edge. The bands' shift fades towards a far electrode because the two are shorted. The barrier's shift follows that of the bands back to the nearer interface, and a positive one raises the electrode's effective work function. A peak is one in the density of Kohn–Sham states on the oxide's atoms near the defect, between −5 and +2.8 eV, and isn't a charge transition level. An orbital of both spins that lay wholly on those atoms would count as two states.", "the_site_in_the_clean_stack_in_r²SCAN": [{"atom": "O83", "bonds_angstrom": ["Zr 2.04", "Zr 2.05", "W 2.13"], "bader_charge": -1.27}], "electron_barrier_of_the_clean_interface_eV": {"HSE06": 1.6, "LAK": 1.27, "r²SCAN": 1.24, "PBEsol": 1.06}, "agreement_of_the_functionals": {"formation_energy": "the same sign in all, with a spread of 0.80 eV, or 23% of its mean size", "shift_of_the_barrier": "within 0.02 eV of zero in all, with a spread of 0.03 eV"}, "relaxed_structure": {"r²SCAN": {"bonds_angstrom": {"Cl275": {"W67": 2.44, "Zr94": 2.49, "W71": 2.5}}, "new_bonds_between_host_atoms_angstrom": {"Zr96–O265": 2.37}, "broken_bonds_angstrom": {"W67–W71": 3.99, "W74–O85": 3.38, "Zr96–O115": 3.25}, "largest_move_of_a_host_atom_angstrom": {"within 5 Å": 1.21, "beyond": 0.38}, "near_atoms_angstrom": {"Cl275": [0.0, 0.0, 0.0], "W67": [1.13, 1.69, -1.34], "Zr94": [-0.45, -1.73, 1.73], "W71": [-1.06, -1.63, -1.56], "O85": [2.08, 1.58, 0.61], "O265": [-0.12, 2.73, 0.04], "O262": [-1.93, -1.93, 0.23], "O100": [-1.1, 0.37, 2.59], "O84": [0.57, -2.83, 0.32], "Zr91": [-1.54, 2.24, 1.66], "W56": [-1.33, 0.83, -2.95], "O114": [0.94, -1.04, 3.05], "W55": [1.27, -0.92, -3.01], "Zr95": [3.09, 0.06, 1.46], "O261": [3.08, -1.53, 0.15], "W68": [-1.53, 3.1, -1.41], "O106": [0.27, 2.72, 2.62]}}}, "other_minima_without_the_electronic_search": {"r²SCAN": [{"eV_higher": 0.32, "bonded_to": "two Zr and one W"}, {"eV_higher": 1.26, "bonded_to": "two W and one Zr"}]}, "electrons": {"HSE06": {"oxide_edges_nearest_the_defect_in_the_clean_stack_eV": {"valence": -3.97, "conduction": 1.6}, "those_edges_as_the_layer_of_defects_shifts_them_eV": {"valence": -3.99, "conduction": 1.57}, "peaks_that_it_adds_in_that_gap": "none found", "bader_electrons_gained_by_the_electrode": 0.45, "bader_charges": {"Cl275": -0.72, "W67": 0.76, "Zr94": 2.64, "W71": 0.56}, "their_changes_from_the_clean_stack": {"W67": -0.3, "Zr94": -0.05, "W71": -0.02}, "spin_on_the_near_atoms_muB": 0.2, "shift_of_the_oxide's_bands_eV_by_distance_from_that_interface": {"4 Å": 0.0, "7 Å": -0.03, "10 Å": -0.02, "12 Å": -0.02, "15 Å": -0.02}}, "LAK": {"oxide_edges_nearest_the_defect_in_the_clean_stack_eV": {"valence": -3.31, "conduction": 1.27}, "those_edges_as_the_layer_of_defects_shifts_them_eV": {"valence": -3.31, "conduction": 1.27}, "peaks_that_it_adds_in_that_gap": "none found", "bader_electrons_gained_by_the_electrode": 0.45, "bader_charges": {"Cl275": -0.75, "W67": 0.77, "Zr94": 2.64, "W71": 0.57}, "their_changes_from_the_clean_stack": {"W67": -0.29, "Zr94": -0.05, "W71": -0.01}, "spin_on_the_near_atoms_muB": 0.56, "shift_of_the_oxide's_bands_eV_by_distance_from_that_interface": {"4 Å": 0.01, "7 Å": -0.01, "10 Å": -0.01, "12 Å": -0.02, "15 Å": -0.02}}, "r²SCAN": {"oxide_edges_nearest_the_defect_in_the_clean_stack_eV": {"valence": -3.21, "conduction": 1.24}, "those_edges_as_the_layer_of_defects_shifts_them_eV": {"valence": -3.22, "conduction": 1.23}, "peaks_that_it_adds_in_that_gap": "none found", "bader_electrons_gained_by_the_electrode": 0.44, "bader_charges": {"Cl275": -0.72, "W67": 0.75, "Zr94": 2.6, "W71": 0.56}, "their_changes_from_the_clean_stack": {"W67": -0.28, "Zr94": -0.05, "W71": -0.01}, "spin_on_the_near_atoms_muB": 0.0, "shift_of_the_oxide's_bands_eV_by_distance_from_that_interface": {"4 Å": 0.0, "7 Å": -0.02, "10 Å": -0.01, "12 Å": -0.02, "15 Å": -0.02}}, "PBEsol": {"oxide_edges_nearest_the_defect_in_the_clean_stack_eV": {"valence": -2.81, "conduction": 1.06}, "those_edges_as_the_layer_of_defects_shifts_them_eV": {"valence": -2.82, "conduction": 1.05}, "peaks_that_it_adds_in_that_gap": "none found", "bader_electrons_gained_by_the_electrode": 0.41, "bader_charges": {"Cl275": -0.68, "W67": 0.73, "Zr94": 2.48, "W71": 0.56}, "their_changes_from_the_clean_stack": {"W67": -0.26, "Zr94": -0.05, "W71": -0.01}, "spin_on_the_near_atoms_muB": 0.0, "shift_of_the_oxide's_bands_eV_by_distance_from_that_interface": {"4 Å": 0.01, "7 Å": -0.01, "10 Å": -0.01, "12 Å": -0.01, "15 Å": -0.02}}}, "run_times": ["search of the defect's forms with the learned potential PET-MAD (274 atoms): 190 s on 16 vCPUs (Intel Xeon).", "relaxation with r²SCAN, 6 runs (274 atoms): 97 to 1,784 s each on 32 vCPUs (AMD EPYC, Intel Xeon).", "single point with r²SCAN, 4 runs (274 atoms): 347 to 1,354 s each on 32 vCPUs (AMD EPYC, Intel Xeon).", "relaxations with a learned potential, and not DFT (274 atoms): 13 s on one shared H100.", "single point with HSE06 (274 atoms): 322 s on one H200.", "single point with HSE06 (274 atoms): 748 s on one H100.", "single point with LAK, 2 runs (274 atoms): 4,269 to 4,591 s each on 32 vCPUs (AMD EPYC).", "single point with PBEsol, 2 runs (274 atoms): 509 to 1,880 s each on 32 vCPUs (AMD EPYC, Intel Xeon)."]}